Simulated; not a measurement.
{"material": "amorphous Lu₀.₇Si₀.₃O₁.₆₅ on InGaAs₂", "family": "amorphous insulators on silicon, germanium and other cubic channels", "design": {"channel": "InGaAs2", "host": "Lu", "guest": "Si", "share": 0.3, "nitrogen": 0}, "what": "one periodic stack of amorphous Lu₀.₇Si₀.₃O₁.₆₅ and InGaAs₂(001), with two interfaces", "formula": "Ga24In24Lu38As40O101Si16", "method": "A stack is periodic, with two abrupt interfaces on InGaAs₂(001), and has no native oxide, interlayer, hydrogen or fixed charge. Both of the channel's faces end in Ga and In. The insulator has just enough extra anions to take the electrons of the faces' cut bonds. The channel is an unstrained, ordered cell of eight atoms, and not a random alloy. The insulator was melted and quenched between the faces by the learned potential PET-MAD, with every mass set to 25 u, under restraints that keep the channel whole, its back bonds free of anions, the anions apart and the film unpolarised. Then r²SCAN relaxed it for up to about eight steps at one k-point, with the channel's inner planes held, and lined up the two sides by the potentials at their atoms. The insulator's edges are medians over 6 cells of the glass alone, which PET-MAD quenched and r²SCAN relaxed. They are from PBE0 with 1/ε∞ of exact exchange, in one snapshot of PET-MAD's zero-point and 300 K vibrations. The channel's edges are HSE06's at r²SCAN's lattice, with the valence edge raised as spin–orbit coupling raises r²SCAN's. The code is our DFT code, but for the channel's lattice and spin–orbit shift and the glass's ε∞, which are VASP's.", "check_against_measurements": {"summary": "This method failed its check, against internal photoemission from one group on 12 channels and photoemission from seven groups on silicon. Between channels, a change in the insulator's conduction edge over the channel's valence edge was 0.68 eV off (root mean square), where 0.5 was allowed and predicting no change gives 0.70. A change of insulator was 0.69 eV off for electrons, against 0.64, and 0.87 for holes, against 0.92. Without silica, both were about twice as far off as predicting no change. Against internal photoemission, the conduction edges of insulators other than silica lay 0.5 eV too low on silicon, on average, and 0.5 eV too high on germanium. Barriers for holes were 0.7 eV too high on average, and Al₂O₃'s and HfO₂'s on silicon 0.9 to 2.3 eV too high. Nine of the alloy channels weren't compared, SiGe among them. The channel's gap, which the barrier for electrons subtracts, is unchecked, as are the density, the permittivity and the bonds.", "properties": {}}, "caveats": ["The potential feels no long-range field, and it sets where the ions near the interface end up, and so the interface's dipole. Melting eight pairs again in r²SCAN moved their mean barriers by up to 0.7 eV, and the standard errors leave that out.", "A stack has a gap if r²SCAN gives it over 0.3 eV at its one k-point. The others are averaged in, and the mean is unsound if they are the majority.", "By our own rule, a cell is partly crystallised if its cations' strongest Bragg peak is over half a perfect crystal's. Glassy ones have 0.15 to 0.4 of it, and some lie between.", "The hybrid's gaps of these glasses can miss those of real films by about 2 eV either way. Silica's is 9.9 eV against a measured 8.9 (Afanas'ev and Stesmans, 2000)."], "this_stack": {"electron_barrier_ev": 3.127, "hole_barrier_ev": 2.944, "r2scan_gap_at_one_k_point_ev": 1.491}, "mean_of_all_stacks": {"electron_barrier_ev": 3.124, "hole_barrier_ev": 2.944, "percent_with_a_gap": 100.0}, "partly_crystallised": false, "strongest_bragg_peak_of_the_cations": 0.237, "mean_atom_of_the_channel_faces": {"bonds_to_insulator_anions": 2.125, "bonds_to_insulator_cations": 0.125, "bonds_along_the_face": 0.0, "share_with_under_four_bonds": 0.062}, "largest_force_left_ev_angstrom": 0.056, "quench_ps": 14.1, "structure_from_learned_potential": {"lattice_angstrom": [[11.782, 0.0, 0.0], [0.0, 11.782, 0.0], [0.0, 0.0, 32.243]], "sites_fractional": [["Ga", 0.9673, 0.981, 0.4478], ["In", 0.252, 0.2648, 0.455], ["Ga", 0.0301, 0.5492, 0.4515], ["In", 0.2441, 0.7626, 0.4551], ["Ga", 0.4669, 0.9592, 0.4567], ["In", 0.7233, 0.2568, 0.4518], ["Ga", 0.4749, 0.5062, 0.4648], ["In", 0.7235, 0.7173, 0.4617], ["As", 0.1092, 0.3823, 0.4121], ["As", 0.3825, 0.1203, 0.4144], ["As", 0.108, 0.8787, 0.408], ["As", 0.3798, 0.6307, 0.4134], ["As", 0.5961, 0.386, 0.409], ["As", 0.8766, 0.1359, 0.4118], ["As", 0.6113, 0.8631, 0.4141], ["As", 0.8808, 0.6367, 0.4104], ["Ga", 0.9986, 0.2523, 0.3649], ["In", 0.2514, 0.0039, 0.3653], ["Ga", 0.9969, 0.751, 0.3632], ["In", 0.2519, 0.5006, 0.366], ["Ga", 0.4994, 0.2483, 0.3661], ["In", 0.7451, 0.9978, 0.3667], ["Ga", 0.4987, 0.7468, 0.3654], ["In", 0.7475, 0.4963, 0.3664], ["As", 0.1151, 0.125, 0.3197], ["As", 0.385, 0.375, 0.3197], ["As", 0.1151, 0.625, 0.3197], ["As", 0.385, 0.875, 0.3197], ["As", 0.6151, 0.125, 0.3197], ["As", 0.885, 0.375, 0.3197], ["As", 0.6151, 0.625, 0.3197], ["As", 0.885, 0.875, 0.3197], ["Ga", 0.0, 0.0, 0.274], ["In", 0.25, 0.25, 0.274], ["Ga", 0.0, 0.5, 0.274], ["In", 0.25, 0.75, 0.274], ["Ga", 0.5, 0.0, 0.274], ["In", 0.75, 0.25, 0.274], ["Ga", 0.5, 0.5, 0.274], ["In", 0.75, 0.75, 0.274], ["As", 0.1151, 0.375, 0.2284], ["As", 0.385, 0.125, 0.2284], ["As", 0.1151, 0.875, 0.2284], ["As", 0.385, 0.625, 0.2284], ["As", 0.6151, 0.375, 0.2284], ["As", 0.885, 0.125, 0.2284], ["As", 0.6151, 0.875, 0.2284], ["As", 0.885, 0.625, 0.2284], ["Ga", 0.0, 0.25, 0.1827], ["In", 0.25, 0.0, 0.1827], ["Ga", 0.0, 0.75, 0.1827], ["In", 0.25, 0.5, 0.1827], ["Ga", 0.5, 0.25, 0.1827], ["In", 0.75, 0.0, 0.1827], ["Ga", 0.5, 0.75, 0.1827], ["In", 0.75, 0.5, 0.1827], ["As", 0.1151, 0.125, 0.137], ["As", 0.385, 0.375, 0.137], ["As", 0.1151, 0.625, 0.137], ["As", 0.385, 0.875, 0.137], ["As", 0.6151, 0.125, 0.137], ["As", 0.885, 0.375, 0.137], ["As", 0.6151, 0.625, 0.137], ["As", 0.885, 0.875, 0.137], ["Ga", 0.0062, 0.0042, 0.091], ["In", 0.2527, 0.2429, 0.0893], ["Ga", 0.0035, 0.4976, 0.0924], ["In", 0.2612, 0.7418, 0.0913], ["Ga", 0.5013, 0.0088, 0.0884], ["In", 0.7544, 0.2458, 0.0902], ["Ga", 0.4964, 0.5053, 0.0922], ["In", 0.753, 0.7492, 0.0936], ["As", 0.1191, 0.3765, 0.046], ["As", 0.3862, 0.1294, 0.0375], ["As", 0.1377, 0.8827, 0.0478], ["As", 0.3991, 0.6318, 0.0409], ["As", 0.6186, 0.3871, 0.0496], ["As", 0.9032, 0.1326, 0.042], ["As", 0.6411, 0.8903, 0.0473], ["As", 0.8867, 0.6243, 0.0487], ["Ga", 0.9648, 0.3056, 0.9973], ["In", 0.2903, 0.9544, 0.9929], ["Ga", 0.0254, 0.7419, 0.0127], ["In", 0.2582, 0.4954, 0.9989], ["Ga", 0.496, 0.29, 0.0001], ["In", 0.8026, 0.9774, 0.998], ["Ga", 0.5349, 0.7684, 0.0011], ["In", 0.7179, 0.5425, 0.0054], ["O", 0.6245, 0.6108, 0.7882], ["O", 0.1532, 0.4364, 0.5504], ["O", 0.3779, 0.0814, 0.8738], ["Lu", 0.9398, 0.036, 0.7925], ["O", 0.9401, 0.855, 0.9774], ["O", 0.6752, 0.7787, 0.6595], ["Lu", 0.3984, 0.3292, 0.5364], ["Si", 0.1842, 0.3585, 0.8924], ["Lu", 0.0955, 0.6138, 0.739], ["Lu", 0.0153, 0.5149, 0.8244], ["Lu", 0.0596, 0.6955, 0.6331], ["O", 0.0611, 0.7927, 0.742], ["O", 0.29, 0.8906, 0.8406], ["O", 0.2547, 0.2012, 0.7378], ["O", 0.0932, 0.0372, 0.7511], ["Lu", 0.6053, 0.6063, 0.6486], ["O", 0.4088, 0.7811, 0.5577], ["O", 0.9118, 0.483, 0.7633], ["O", 0.9132, 0.7886, 0.6705], ["Lu", 0.6389, 0.0288, 0.6251], ["O", 0.8562, 0.6569, 0.8178], ["O", 0.1471, 0.4868, 0.7831], ["O", 0.4552, 0.5131, 0.525], ["O", 0.8897, 0.2284, 0.7769], ["Lu", 0.0103, 0.9284, 0.7007], ["O", 0.5306, 0.618, 0.7153], ["Lu", 0.4638, 0.9685, 0.9149], ["O", 0.4526, 0.2798, 0.7041], ["Si", 0.5653, 0.1009, 0.522], ["Lu", 0.1812, 0.4388, 0.6213], ["O", 0.7939, 0.5994, 0.67], ["O", 0.6927, 0.2889, 0.8199], ["Lu", 0.3398, 0.9522, 0.6478], ["O", 0.1309, 0.8695, 0.6473], ["O", 0.712, 0.1966, 0.7257], ["O", 0.4381, 0.1425, 0.535], ["Si", 0.8825, 0.4107, 0.5223], ["O", 0.2271, 0.9901, 0.5933], ["O", 0.5866, 0.3432, 0.5581], ["O", 0.0666, 0.0684, 0.6552], ["O", 0.2088, 0.6242, 0.5931], ["O", 0.4452, 0.8017, 0.8956], ["Si", 0.9818, 0.8768, 0.9287], ["O", 0.6456, 0.4377, 0.6389], ["O", 0.1919, 0.2237, 0.8881], ["Lu", 0.2593, 0.7723, 0.8908], ["O", 0.0904, 0.2704, 0.5955], ["Lu", 0.9625, 0.7807, 0.8483], ["Si", 0.7539, 0.0758, 0.7047], ["O", 0.4031, 0.6449, 0.8445], ["O", 0.6531, 0.6919, 0.9745], ["Lu", 0.0755, 0.6013, 0.5456], ["O", 0.5047, 0.3384, 0.8701], ["O", 0.8031, 0.0913, 0.6578], ["Lu", 0.5601, 0.2669, 0.7552], ["O", 0.4544, 0.8865, 0.9771], ["O", 0.0331, 0.9977, 0.9168], ["Si", 0.6595, 0.2525, 0.5859], ["O", 0.3035, 0.9798, 0.7623], ["O", 0.5324, 0.5959, 0.9079], ["Si", 0.835, 0.2533, 0.8219], ["Si", 0.2181, 0.0899, 0.7649], ["Lu", 0.8403, 0.4529, 0.6277], ["O", 0.9887, 0.4189, 0.96], ["O", 0.3358, 0.9004, 0.4821], ["O", 0.6211, 0.5758, 0.4767], ["O", 0.5804, 0.2135, 0.625], ["O", 0.2027, 0.2422, 0.519], ["O", 0.588, 0.6371, 0.5834], ["Lu", 0.8681, 0.4063, 0.9117], ["Si", 0.7179, 0.2007, 0.9459], ["O", 0.6639, 0.4324, 0.7461], ["O", 0.0101, 0.5229, 0.6167], ["Lu", 0.1834, 0.0362, 0.8751], ["O", 0.3399, 0.1115, 0.6705], ["O", 0.748, 0.0638, 0.9406], ["Lu", 0.3579, 0.2322, 0.8425], ["O", 0.9093, 0.5845, 0.8972], ["Si", 0.1059, 0.3076, 0.547], ["Lu", 0.4477, 0.9843, 0.8142], ["Lu", 0.3626, 0.9526, 0.5481], ["O", 0.427, 0.562, 0.644], ["O", 0.2701, 0.6728, 0.7569], ["Lu", 0.0812, 0.5718, 0.929], ["Lu", 0.7633, 0.9936, 0.8755], ["Si", 0.1023, 0.9825, 0.6166], ["O", 0.2681, 0.6124, 0.9193], ["O", 0.4778, 0.9592, 0.6054], ["O", 0.0707, 0.4271, 0.8792], ["Lu", 0.9411, 0.1843, 0.6264], ["O", 0.4695, 0.1627, 0.796], ["O", 0.1693, 0.6015, 0.6802], ["Lu", 0.5977, 0.8114, 0.5604], ["O", 0.4542, 0.462, 0.7703], ["Lu", 0.5727, 0.8388, 0.714], ["Lu", 0.19, 0.8407, 0.7877], ["Lu", 0.309, 0.5422, 0.8026], ["Si", 0.5637, 0.5337, 0.7535], ["O", 0.6565, 0.1275, 0.5596], ["Lu", 0.8795, 0.8716, 0.5539], ["O", 0.6374, 0.0015, 0.6955], ["O", 0.2145, 0.1332, 0.8129], ["O", 0.061, 0.9304, 0.8277], ["O", 0.7921, 0.2736, 0.5962], ["O", 0.6959, 0.4684, 0.8664], ["O", 0.1157, 0.6342, 0.9886], ["Si", 0.5051, 0.6939, 0.8735], ["O", 0.8855, 0.3702, 0.8407], ["O", 0.7115, 0.2634, 0.8991], ["O", 0.9925, 0.9941, 0.5871], ["O", 0.8618, 0.852, 0.9023], ["O", 0.2148, 0.4114, 0.9375], ["O", 0.8554, 0.0119, 0.7312], ["O", 0.5404, 0.9624, 0.5146], ["O", 0.594, 0.2084, 0.966], ["Si", 0.6392, 0.3425, 0.8658], ["O", 0.3545, 0.4028, 0.5931], ["O", 0.3847, 0.3711, 0.4719], ["O", 0.6338, 0.7298, 0.8596], ["O", 0.2712, 0.9377, 0.9278], ["Lu", 0.3454, 0.6515, 0.6943], ["O", 0.828, 0.9057, 0.8197], ["O", 0.8288, 0.2656, 0.9642], ["Si", 0.7914, 0.7343, 0.6839], ["O", 0.5895, 0.9836, 0.8663], ["O", 0.9558, 0.5129, 0.5007], ["O", 0.9749, 0.3075, 0.5282], ["O", 0.1323, 0.6421, 0.4821], ["O", 0.8544, 0.1334, 0.8454], ["O", 0.1142, 0.6828, 0.8311], ["O", 0.4081, 0.8154, 0.6841], ["Si", 0.3218, 0.2293, 0.6947], ["Lu", 0.646, 0.513, 0.5381], ["O", 0.7256, 0.9135, 0.5871], ["Lu", 0.72, 0.6328, 0.9118], ["O", 0.7504, 0.7633, 0.7316], ["O", 0.4157, 0.4013, 0.9728], ["O", 0.8238, 0.48, 0.5611], ["O", 0.558, 0.8734, 0.7782], ["O", 0.6123, 0.1452, 0.4788], ["Lu", 0.7064, 0.7804, 0.7984], ["Lu", 0.3878, 0.6077, 0.5777], ["O", 0.9119, 0.3258, 0.6695], ["O", 0.7381, 0.7579, 0.523], ["O", 0.7409, 0.4849, 0.9469], ["O", 0.0674, 0.7745, 0.9116], ["Lu", 0.3945, 0.4795, 0.9124], ["O", 0.2726, 0.3346, 0.6679], ["O", 0.9914, 0.741, 0.5734], ["Lu", 0.4742, 0.3651, 0.6421], ["Lu", 0.84, 0.3453, 0.7277], ["Lu", 0.7656, 0.509, 0.8046], ["O", 0.2875, 0.4065, 0.8601], ["O", 0.9162, 0.929, 0.4942], ["O", 0.7727, 0.3697, 0.4973]]}, "structure_after_r2scan": {"lattice_angstrom": [[11.782, 0.0, 0.0], [0.0, 11.782, 0.0], [0.0, 0.0, 32.243]], "sites_fractional": [["Ga", 0.952, 0.9607, 0.4492], ["In", 0.2469, 0.2554, 0.4543], ["Ga", 0.0267, 0.5419, 0.4512], ["In", 0.2401, 0.7533, 0.454], ["Ga", 0.4648, 0.9508, 0.455], ["In", 0.7181, 0.2458, 0.451], ["Ga", 0.4713, 0.4961, 0.4637], ["In", 0.7217, 0.7122, 0.4625], ["As", 0.1058, 0.3769, 0.4118], ["As", 0.3799, 0.1141, 0.4139], ["As", 0.1025, 0.8729, 0.4089], ["As", 0.3782, 0.6255, 0.4127], ["As", 0.5927, 0.3777, 0.4084], ["As", 0.8778, 0.1278, 0.4139], ["As", 0.6103, 0.8566, 0.4136], ["As", 0.878, 0.6324, 0.4105], ["Ga", 0.9964, 0.2481, 0.3652], ["In", 0.2463, 0.9991, 0.3658], ["Ga", 0.9935, 0.7469, 0.3633], ["In", 0.2482, 0.4967, 0.3661], ["Ga", 0.4947, 0.2429, 0.3657], ["In", 0.7434, 0.9953, 0.3675], ["Ga", 0.4961, 0.7435, 0.3652], ["In", 0.7445, 0.4926, 0.3672], ["As", 0.1151, 0.125, 0.3197], ["As", 0.385, 0.375, 0.3197], ["As", 0.1151, 0.625, 0.3197], ["As", 0.385, 0.875, 0.3197], ["As", 0.6151, 0.125, 0.3197], ["As", 0.885, 0.375, 0.3197], ["As", 0.6151, 0.625, 0.3197], ["As", 0.885, 0.875, 0.3197], ["Ga", 0.0, 0.0, 0.274], ["In", 0.25, 0.25, 0.274], ["Ga", 0.0, 0.5, 0.274], ["In", 0.25, 0.75, 0.274], ["Ga", 0.5, 0.0, 0.274], ["In", 0.75, 0.25, 0.274], ["Ga", 0.5, 0.5, 0.274], ["In", 0.75, 0.75, 0.274], ["As", 0.1151, 0.375, 0.2284], ["As", 0.385, 0.125, 0.2284], ["As", 0.1151, 0.875, 0.2284], ["As", 0.385, 0.625, 0.2284], ["As", 0.6151, 0.375, 0.2284], ["As", 0.885, 0.125, 0.2284], ["As", 0.6151, 0.875, 0.2284], ["As", 0.885, 0.625, 0.2284], ["Ga", 0.0, 0.25, 0.1827], ["In", 0.25, 0.0, 0.1827], ["Ga", 0.0, 0.75, 0.1827], ["In", 0.25, 0.5, 0.1827], ["Ga", 0.5, 0.25, 0.1827], ["In", 0.75, 0.0, 0.1827], ["Ga", 0.5, 0.75, 0.1827], ["In", 0.75, 0.5, 0.1827], ["As", 0.1151, 0.125, 0.137], ["As", 0.385, 0.375, 0.137], ["As", 0.1151, 0.625, 0.137], ["As", 0.385, 0.875, 0.137], ["As", 0.6151, 0.125, 0.137], ["As", 0.885, 0.375, 0.137], ["As", 0.6151, 0.625, 0.137], ["As", 0.885, 0.875, 0.137], ["Ga", 0.0072, 0.0007, 0.0919], ["In", 0.2486, 0.248, 0.0889], ["Ga", 0.0061, 0.4945, 0.0916], ["In", 0.2603, 0.7412, 0.0908], ["Ga", 0.501, 0.0071, 0.0895], ["In", 0.7541, 0.2454, 0.0903], ["Ga", 0.4978, 0.503, 0.0919], ["In", 0.7533, 0.7479, 0.0934], ["As", 0.1213, 0.3806, 0.0428], ["As", 0.3873, 0.1285, 0.0399], ["As", 0.1317, 0.8794, 0.0476], ["As", 0.3984, 0.6269, 0.0409], ["As", 0.6194, 0.3844, 0.0488], ["As", 0.8986, 0.124, 0.0428], ["As", 0.6343, 0.8857, 0.0479], ["As", 0.8831, 0.6183, 0.0489], ["Ga", 0.9596, 0.2928, 0.999], ["In", 0.2911, 0.9592, 0.997], ["Ga", 0.0196, 0.7354, 0.0129], ["In", 0.267, 0.4964, 0.9925], ["Ga", 0.4976, 0.282, 0.0007], ["In", 0.797, 0.9648, 0.9992], ["Ga", 0.5326, 0.7602, 0.0009], ["In", 0.7152, 0.5405, 0.0034], ["O", 0.612, 0.581, 0.7887], ["O", 0.1446, 0.4179, 0.5503], ["O", 0.3583, 0.0338, 0.8663], ["Lu", 0.9244, 0.0089, 0.7898], ["O", 0.9287, 0.8417, 0.9771], ["O", 0.6715, 0.7499, 0.659], ["Lu", 0.4035, 0.315, 0.5345], ["Si", 0.1778, 0.3247, 0.8953], ["Lu", 0.0898, 0.584, 0.7435], ["Lu", 0.016, 0.4659, 0.8234], ["Lu", 0.0539, 0.6657, 0.6356], ["O", 0.076, 0.768, 0.7367], ["O", 0.2275, 0.8294, 0.8551], ["O", 0.2533, 0.1656, 0.7381], ["O", 0.0813, 0.0171, 0.7481], ["Lu", 0.5961, 0.5794, 0.6489], ["O", 0.3946, 0.7634, 0.5566], ["O", 0.9103, 0.4587, 0.7654], ["O", 0.9079, 0.7589, 0.6724], ["Lu", 0.6319, 0.0142, 0.6221], ["O", 0.8213, 0.6384, 0.8228], ["O", 0.1525, 0.4437, 0.7842], ["O", 0.4537, 0.5009, 0.5239], ["O", 0.8797, 0.204, 0.7768], ["Lu", 0.0108, 0.9022, 0.6991], ["O", 0.5223, 0.5853, 0.7149], ["Lu", 0.452, 0.947, 0.9129], ["O", 0.4474, 0.242, 0.702], ["Si", 0.5638, 0.0836, 0.5196], ["Lu", 0.1748, 0.4108, 0.621], ["O", 0.7866, 0.5694, 0.6717], ["O", 0.6805, 0.257, 0.8197], ["Lu", 0.3302, 0.9158, 0.644], ["O", 0.1265, 0.8447, 0.6438], ["O", 0.7066, 0.1712, 0.7247], ["O", 0.4369, 0.1272, 0.5324], ["Si", 0.8779, 0.3996, 0.5206], ["O", 0.2194, 0.969, 0.5899], ["O", 0.5886, 0.3309, 0.5537], ["O", 0.0548, 0.0414, 0.651], ["O", 0.2023, 0.6018, 0.5947], ["O", 0.4242, 0.7795, 0.8943], ["Si", 0.955, 0.8416, 0.9268], ["O", 0.6371, 0.4131, 0.6377], ["O", 0.1919, 0.1894, 0.8911], ["Lu", 0.2431, 0.7583, 0.9132], ["O", 0.0817, 0.2481, 0.593], ["Lu", 0.9488, 0.7492, 0.8456], ["Si", 0.7473, 0.0523, 0.7022], ["O", 0.4008, 0.593, 0.8491], ["O", 0.6537, 0.6913, 0.9734], ["Lu", 0.0752, 0.586, 0.545], ["O", 0.4932, 0.3053, 0.8702], ["O", 0.7944, 0.072, 0.6553], ["Lu", 0.553, 0.2432, 0.7542], ["O", 0.4416, 0.8697, 0.9758], ["O", 0.992, 0.9605, 0.9069], ["Si", 0.6551, 0.2388, 0.5826], ["O", 0.2885, 0.9515, 0.7734], ["O", 0.5276, 0.5815, 0.9127], ["Si", 0.8225, 0.2247, 0.8216], ["Si", 0.2028, 0.062, 0.7667], ["Lu", 0.8334, 0.4299, 0.627], ["O", 0.97, 0.4099, 0.963], ["O", 0.3328, 0.8919, 0.4797], ["O", 0.6146, 0.5695, 0.4733], ["O", 0.5708, 0.1966, 0.62], ["O", 0.1931, 0.2248, 0.5164], ["O", 0.5735, 0.6198, 0.5848], ["Lu", 0.8529, 0.3837, 0.9118], ["Si", 0.7125, 0.1792, 0.9464], ["O", 0.6643, 0.4064, 0.7452], ["O", 0.0049, 0.4951, 0.6193], ["Lu", 0.1584, 0.9982, 0.8718], ["O", 0.3314, 0.0689, 0.6718], ["O", 0.7413, 0.0422, 0.9413], ["Lu", 0.3391, 0.1991, 0.8428], ["O", 0.9085, 0.5554, 0.8942], ["Si", 0.0976, 0.2895, 0.5449], ["Lu", 0.4555, 0.9683, 0.8115], ["Lu", 0.3568, 0.9389, 0.5455], ["O", 0.4164, 0.5348, 0.6448], ["O", 0.2722, 0.6355, 0.7605], ["Lu", 0.0655, 0.5392, 0.9314], ["Lu", 0.7583, 0.965, 0.8764], ["Si", 0.0944, 0.9565, 0.6128], ["O", 0.2693, 0.5823, 0.9291], ["O", 0.4739, 0.9354, 0.6031], ["O", 0.0603, 0.3866, 0.8818], ["Lu", 0.9338, 0.1655, 0.6257], ["O", 0.4613, 0.1409, 0.7957], ["O", 0.1635, 0.5714, 0.6827], ["Lu", 0.5834, 0.793, 0.5618], ["O", 0.4565, 0.4207, 0.7685], ["Lu", 0.5678, 0.8173, 0.7108], ["Lu", 0.1814, 0.7995, 0.7916], ["Lu", 0.3147, 0.4995, 0.8021], ["Si", 0.561, 0.5029, 0.7526], ["O", 0.6553, 0.1123, 0.5567], ["Lu", 0.8684, 0.8406, 0.5536], ["O", 0.6303, 0.9792, 0.6924], ["O", 0.1873, 0.1142, 0.8134], ["O", 0.0429, 0.9011, 0.8212], ["O", 0.787, 0.2563, 0.5948], ["O", 0.6811, 0.4394, 0.8658], ["O", 0.1097, 0.638, 0.9846], ["Si", 0.49, 0.6686, 0.876], ["O", 0.8721, 0.3405, 0.8414], ["O", 0.7012, 0.2381, 0.8993], ["O", 0.9873, 0.9622, 0.5818], ["O", 0.8329, 0.8031, 0.904], ["O", 0.2052, 0.3801, 0.9398], ["O", 0.847, 0.9846, 0.7281], ["O", 0.5381, 0.9451, 0.5132], ["O", 0.5922, 0.1903, 0.9689], ["Si", 0.6278, 0.3127, 0.865], ["O", 0.3495, 0.3811, 0.5912], ["O", 0.3795, 0.3617, 0.4706], ["O", 0.6121, 0.7126, 0.8588], ["O", 0.2545, 0.934, 0.9338], ["Lu", 0.3369, 0.6243, 0.6958], ["O", 0.8139, 0.8792, 0.8199], ["O", 0.8242, 0.2459, 0.9631], ["Si", 0.7854, 0.7047, 0.6847], ["O", 0.5827, 0.9655, 0.8666], ["O", 0.9536, 0.5023, 0.5001], ["O", 0.9672, 0.2935, 0.5255], ["O", 0.1297, 0.6337, 0.4819], ["O", 0.8425, 0.1045, 0.8444], ["O", 0.0695, 0.6438, 0.8139], ["O", 0.402, 0.787, 0.6828], ["Si", 0.3168, 0.1906, 0.6938], ["Lu", 0.6458, 0.513, 0.5354], ["O", 0.7173, 0.8943, 0.5854], ["Lu", 0.7196, 0.6261, 0.9081], ["O", 0.7405, 0.7347, 0.7319], ["O", 0.4183, 0.3885, 0.9713], ["O", 0.8201, 0.4644, 0.5603], ["O", 0.5506, 0.8531, 0.7746], ["O", 0.6096, 0.1268, 0.4759], ["Lu", 0.6912, 0.7541, 0.7981], ["Lu", 0.3812, 0.5866, 0.578], ["O", 0.9045, 0.3021, 0.6691], ["O", 0.7233, 0.7186, 0.5263], ["O", 0.7357, 0.4793, 0.9455], ["O", 0.047, 0.7441, 0.9116], ["Lu", 0.3969, 0.4545, 0.9095], ["O", 0.2675, 0.2937, 0.6655], ["O", 0.9811, 0.7126, 0.5755], ["Lu", 0.4637, 0.3395, 0.6417], ["Lu", 0.8347, 0.3221, 0.7276], ["Lu", 0.7584, 0.4845, 0.806], ["O", 0.277, 0.3751, 0.8615], ["O", 0.8856, 0.8859, 0.4893], ["O", 0.7691, 0.3657, 0.4936]]}, "definitions": "The barrier for holes is the channel's valence edge less the insulator's, and that for electrons is the insulator's conduction edge less the channel's. By our own rule, the glass's valence edge passes over one filled level for every 20 anions, which in oxides usually puts it 0.2 to 0.7 eV under the highest, and with nitrogen can put it further. Its conduction edge passes over up to as many empty levels that are spread over fewer than ten atoms.", "run_times": ["r²SCAN and HSE06 on the channel's crystal in our DFT code (8 atoms): 279 s on 16 vCPUs (AMD EPYC).", "melt, quench and vibrations of the glass with PET-MAD, 6 runs (106 atoms): 915 to 2,769 s each on 4 vCPUs (AMD EPYC, Intel Xeon).", "r²SCAN relaxation of the glass in our DFT code, 6 runs (106 atoms): 252 to 762 s each on 16 vCPUs (AMD EPYC, Intel Xeon).", "levels of the glass in our DFT code, once with HSE06 and twice with dielectric-dependent PBE0, 6 runs (106 atoms): 599 to 794 s each on 16 vCPUs (Intel Xeon).", "melt and quench of the insulator on the channel with PET-MAD, 10 runs (243 atoms): 1,129 to 1,795 s each on 16 vCPUs (AMD EPYC).", "r²SCAN relaxation of the stack in our DFT code, 10 runs (243 atoms): 319 to 758 s each on 16 vCPUs (AMD EPYC, Intel Xeon)."]}